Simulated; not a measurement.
{"step": "Ni(Me-amd)* → Ni* + Me-amd*", "abbreviations": {"Me-amd": "N,N'-dimethylacetamidinate, C4H9N2"}, "face": "NiSi(111)", "about": "Part of a network of reactions for the thermal atomic layer deposition of NiSi on itself. The slab was cut from the crystal at rev-vdW-DF2's lattice (a = 5.156, b = 3.364, c = 5.600 Å), and is 8.2 Å thick, with its lowest 57% of atoms held and Ni and Si outermost. In rev-vdW-DF2 it had the lowest surface energy, by only 1 to 3%, of 39 endings of 9 low-index faces that aren't polar, each in its smallest cell, at chemical potentials midway between those of the film's equilibria with its two neighbouring solids. In rev-vdW-DF2's tests of this slab with Cl, CO and an adatom, a finer k-mesh than the energies' moved an energy of adsorption by up to 0.01 eV (0.8%), a wider cell (where the site was the same) by 0.009 eV (0.7%), and more held layers by 0.03 eV (2.3%), where the percentages are of those energies' mean size.", "method": "Plane-wave PAW DFT in our DFT code. rev-vdW-DF2 made the structures and vibrations, from starts that learned potentials proposed, and r²SCAN+rVV10, optB88-vdW and RPBE are single points on those structures. optB88-vdW is close kin to rev-vdW-DF2, so their agreement shows little, and RPBE has no dispersion, so it binds large fragments too weakly. A star marks what is adsorbed. Each fragment is alone in its cell on a clean face, where a film that grows is crowded and rough. Energies are electronic, with no zero-point energy unless they say so. The slab is Ni42Si48, with its lowest 51 atoms held, in a cell of 1.16 nm² by 25 Å, with a dipole correction. Its k-mesh is 2×2 shifted for structures and 3×3 shifted for energies, which are extrapolated from a Gaussian smearing of 0.2 eV. Each energy had a search for lower electronic states. rev-vdW-DF2's also tested for a magnet, and the other methods have spin only where it found one. Wavenumbers are with the slab held still, so by the reduced mass the stretch of a bond to one of its atoms is too low, by up to about half where that atom is much the lighter. Reactants and products are each at their lowest found, and apart, from runs that aren't among those timed here. Atoms count as bonded within 1.22 times the sum of their covalent radii plus 0.1 Å, and hollows of different stacking aren't told apart.", "search": "The learned potential PET-MAD began 32 scans, and refined the lowest, which it also tried at 24 other places. Another learned potential climbed from 32 copies of the lowest tops. DFT tried 1 of the lowest paths, and a lower one may exist. Moves between sites and conformers are taken to be faster than the step. One calculator jumped between all these structures, which is the likely cause of any warning on its trajectory's energy.", "known_errors": ["Against 15 barriers of small molecules on Ru, Rh, Ir and NiAl, derived from measurements (three are those of functionals that match molecular beams, one of them RPBE), the mean absolute error was 0.41 eV (46% of the mean size) in rev-vdW-DF2, 0.50 (55%) in r²SCAN+rVV10, 0.35 (39%) in optB88-vdW and 0.16 (18%) in RPBE. On average rev-vdW-DF2 put the 7 from the gas 0.56 eV (77%) too low, the 5 splittings on the surface 0.29 eV (31%) too low and the 3 recombinations 0.28 eV (22%) too high. In rev-vdW-DF2, 29 differences between them of over 0.2 eV (0.87 on average) were 58% off, and 86% had the right sign. So rev-vdW-DF2 missed our pass mark (0.2 eV and 25%, with differences under 50% off and 85% right in sign). RPBE met it. Trends between faces are barely tested. No measured case had a halogen, a precursor or a large ligand, or was on Mo or a silicide.", "In all 26 whole reactions that were checked against tabulated enthalpies (of metal halides, carbonyls and RuO₄), all four methods put the way from the gaseous precursor to the film too far uphill, by a mean 1.6 to 1.9 eV a molecule (47% to 57% of the mean size). Their spread doesn't show this error, and how it's shared among the steps is unknown.", "A random 162 steps were searched again on PET-MAD alone, about three times as hard and from another seed. In rev-vdW-DF2 its top was over 0.1 eV lower (about 14% of a typical barrier) in 24, and that much higher in 11. Only 10 of the lower ones were converged saddles that lead to the products, and those were at most 0.5 eV lower.", "As a test of the program alone, VASP made r²SCAN+rVV10 single points on the same structures for 1099 steps of smaller fragments without spin. Its barriers differed from our DFT code's by a mean 0.004 eV (0.6% of their mean size), and by at most 0.03."], "outcome": "The top is a saddle that was converged on DFT's forces, with a negative curvature along its mode. DFT relaxations from its two sides gave the structures before and after it. Those could stop at 0.05 eV/Å, so either may be a shelf and no true minimum.", "top_above_the_reactants_eV": {"rev-vdW-DF2": 0.63, "r²SCAN+rVV10": 0.65, "optB88-vdW": 0.62, "RPBE": 0.72, "range": "0.10 eV, 15% of their mean size (0.03 eV without RPBE)"}, "reaction_energy_eV": {"rev-vdW-DF2": -0.07, "r²SCAN+rVV10": -0.13, "optB88-vdW": -0.06, "RPBE": 0.15, "range": "0.28 eV, 273% of their mean size (0.07 eV without RPBE)", "signs": "differ, but only by RPBE's"}, "rates": {"about": "By transition-state theory, at kT/h over the highest in free energy of the top and the two sides, with no tunnelling, diffusion or count of equivalent paths. Where two fragments meet, a constant is per site, and is to be multiplied by both coverages. The adsorbate's atoms vibrate harmonically on a rigid slab, with imaginary modes and those under 50 cm⁻¹ raised to that, which understates the entropy of what is loosely bound.", "°C": [200, 300, 400], "forward": {"rev-vdW-DF2_zero_point_change_to_the_top_eV": -0.02, "rev-vdW-DF2_prefactor_over_the_top_at_300_°C_per_s": "1.5e+12", "log10_rate_constant_per_s": {"rev-vdW-DF2": [5.7, 6.8, 7.6], "r²SCAN+rVV10": [5.4, 6.6, 7.4], "optB88-vdW": [5.8, 6.9, 7.7], "RPBE": [4.7, 6.0, 6.9], "range": [1.1, 0.9, 0.8], "range_without_RPBE": [0.4, 0.3, 0.3]}}, "backward": {"rev-vdW-DF2_zero_point_change_to_the_top_eV": -0.03, "rev-vdW-DF2_prefactor_over_the_top_at_300_°C_per_s": "6.5e+12", "log10_rate_constant_per_s": {"rev-vdW-DF2": [5.7, 7.0, 7.9], "r²SCAN+rVV10": [4.8, 6.2, 7.2], "optB88-vdW": [5.9, 7.2, 8.0], "RPBE": [7.1, 8.1, 8.8], "range": [2.3, 1.9, 1.6], "range_without_RPBE": [1.1, 1.0, 0.8]}}}, "in_rev-vdW-DF2": {"apart": {"Ni(Me-amd)*": "Ni to 3 Ni and 3 Si; N to 1 Si", "Ni*": "Ni to 3 Ni and 3 Si", "Me-amd*": "N to 1 Si (×2)"}, "along_the_path": {"before": {"eV_against_the_top_on_the_structures_mesh": -0.06, "parting_Ni1–N12_Å": 1.98, "bonded": "Ni to 2 Ni and 3 Si; N to 1 Si"}, "top": {"eV_against_the_top_on_the_structures_mesh": 0.0, "parting_Ni1–N12_Å": 2.04, "bonded": "Ni to 2 Ni and 3 Si; N to 1 Si"}, "after": {"eV_against_the_top_on_the_structures_mesh": -0.56, "parting_Ni1–N12_Å": 3.35, "bonded": "Ni to 2 Ni and 3 Si; N to 1 Si; N to 1 Ni"}}, "at_the_top": {"bonds_to_the_slab_Å": {"Ni1–Si(s)": [2.25, 2.31, 2.36], "Ni1–Ni(s)": [2.51, 2.55], "N6–Si(s)": [1.83]}, "own_bonds_Å": {"C2–N6": 1.47, "N6–C7": 1.36, "C7–C8": 1.51, "Ni1–N12": 2.04, "C7–N12": 1.34, "N12–C13": 1.48}, "bader_charge_e": -0.73, "bader_charges_e": {"Ni1": -0.07, "C2": 0.31, "N6": -1.39, "C7": 0.99, "C8": 0.02, "N12": -1.09, "C13": 0.31}, "work_function_eV": {"clean": 4.92, "with_it": 3.66}, "d_band_centre_of_the_bonded_atoms_when_clean_eV": -2.1, "largest_move_of_a_slab_atom_Å": 0.28, "wavenumbers_cm-1": "18i 51 91 97 138 149 175 193 204 208 231 258 265 314 359 449 507 552 628 819 950 999 1016 1073 1085 1103 1106 1147 1321 1353 1365 1406 1412 1426 1439 1444 1446 1465 1475 2910 2922 2954 2971 2990 2997 3010 3030 3073", "structure_Å": "Ni1 0.00 0.00 0.57; C2 -3.69 3.11 2.45; H3 -4.37 2.65 3.18; H4 -4.31 3.59 1.68; H5 -3.10 3.90 2.94; N6 -2.85 2.10 1.79; C7 -2.13 1.23 2.56; C8 -2.26 1.40 4.05; H9 -2.30 2.46 4.32; H10 -1.41 0.95 4.58; H11 -3.18 0.93 4.43; N12 -1.35 0.26 2.07; C13 -1.00 -0.82 3.02; H14 -0.71 -1.70 2.45; H15 -1.85 -1.11 3.66; H16 -0.15 -0.54 3.66; Ni(s) 1.42 0.77 -1.40; Si(s) -0.52 1.79 -0.69; Si(s) -0.90 -1.94 -0.31; Ni(s) -2.34 -0.04 -0.33; Si(s) 2.17 -0.85 0.21; Si(s) -2.84 2.21 -0.03"}}, "run_times": ["a search for a fragment's poses with the learned potential PET-MAD (106 atoms): 1,062 s on 16 vCPUs (AMD EPYC).", "a search for a step's saddles with the learned potential PET-MAD (106 atoms): 1,568 s on 16 vCPUs (AMD EPYC).", "rev-vdW-DF2 search for a saddle and its ends in our DFT code, with the learned potential PET-MAD choosing the steps (106 atoms): 741 s on 16 vCPUs (AMD EPYC).", "rev-vdW-DF2 relaxation of a slab in our DFT code (90 atoms): 40 s on 16 vCPUs (AMD EPYC).", "rev-vdW-DF2 single point on a slab in our DFT code, with a search for lower electronic states, 3 runs (90 to 106 atoms): 27 to 510 s each on 16 vCPUs (AMD EPYC, Intel Xeon).", "r²SCAN+rVV10 single point on a slab in our DFT code, with a search for lower electronic states, 2 runs (90 to 106 atoms): 126 to 157 s each on 16 vCPUs (AMD EPYC).", "optB88-vdW single point on a slab in our DFT code, with a search for lower electronic states, 2 runs (90 to 106 atoms): 44 to 76 s each on 16 vCPUs (AMD EPYC).", "RPBE single point on a slab in our DFT code, with a search for lower electronic states, 2 runs (90 to 106 atoms): 29 to 64 s each on 16 vCPUs (AMD EPYC, Intel Xeon).", "searches for saddles and their ends with a learned potential, and not DFT (106 atoms): 31 s on one shared H100.", "rev-vdW-DF2 force constants of an adsorbate by finite differences in our DFT code, 3 runs (106 atoms): 509 to 694 s each on 16 vCPUs (AMD EPYC, Intel Xeon)."]}